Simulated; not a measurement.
{"formula": "Na2YMnO4", "space_group": "C2/c", "property": "relaxed structure and formation energy", "method": {"name": "r²SCAN+U (U = 1.7 eV on Mn)", "program": "dft", "known_error": "On oxides and halides with a U in our tests, it missed measured formation enthalpies by 0.03 eV per atom and volumes by 1% on average. Its competing phases and elements may have used any of our builds. Put on one zero, their energies agreed within 0.13 meV per atom in nine of ten, but about one magnetic run in fifty ended in another state."}, "notes": ["A learned potential took the relaxation's first steps, and DFT finished it. No distortion of lower symmetry was looked for, except any that an order of spins or orbitals brings, so the crystal may be unstable against one.", "The hull is built from a list of measured and predicted phases of these elements, in the same method. Most of those were relaxed by a learned potential and then loosely by DFT, which in a few left the potential's cell as it was.", "The energies of the metals with a U, and of O₂, F₂ and Cl₂, each have a shift that is fitted to measured formation enthalpies.", "A label such as Na1 counts that element's sites, in the structure's order.", "The formation energy is relative to bcc Na, hcp Y (ferromagnetic in r²SCAN, unlike the real metal; the moments lower that metal by about 40 meV per Y atom), Mn's fitted energy and O₂'s fitted energy.", "Our list of phases has no other structure of this formula, so none was compared.", "Its gap is called direct or indirect in the zone of the magnetic cell, which is twice as large as the crystal's primitive cell and folds its bands.", "In our tests on oxides, the gap in r²SCAN with a U missed measured ones by 0.5 eV on average, and was about as often too wide as too narrow.", "r²SCAN+U can choose the wrong magnetic order, or give one to a crystal that really has none."], "caution": "Some of these results are doubtful; see the notes after them.", "structure": {"cell": {"a": 9.07, "b": 8.944, "c": 6.571, "beta": 132.38}, "sites": [["Na", "4a", 0, 0, 0], ["Na", "4c", 0.25, 0.25, 0], ["Y", "4d", 0.25, 0.25, 0.5], ["Mn", "4b", 0, 0.5, 0], ["O", "8f", 0.011, 0.2774, 0.0308], ["O", "8f", 0.2232, 0.4964, 0.5174]], "relaxed_in": "r²SCAN+U (U = 1.7 eV on Mn)", "before_relaxation": {"source": "a calculated one from the Alexandria database", "space_group": "C2/c", "cell": {"a": 9.191, "b": 9.066, "c": 6.677, "beta": 132.47}, "sites": [["Na", "4a", 0, 0, 0], ["Na", "4c", 0.25, 0.25, 0], ["Y", "4d", 0.25, 0.25, 0.5], ["Mn", "4b", 0, 0.5, 0], ["O", "8f", 0.0114, 0.277, 0.0326], ["O", "8f", 0.2241, 0.4959, 0.5166]]}}, "values": {"formation_energy_eV_per_atom": -2.518, "energy_above_hull_meV_per_atom": 70, "band_gap_eV": 2.48, "gap_is_direct": false, "least_direct_gap_eV": 2.51, "density_g_per_cm3": 4.28, "volume_Å3_per_atom": 12.31, "magnetic_order": "antiferromagnetic", "kind_of_order_is_decided_in_this_method": true, "net_moment_μB_per_formula_unit": 0.0, "dimensions_of_bonding": 3, "is_polar": false, "nearest_neighbours_Å": {"Mn–O": 1.95, "Y–O": 2.23, "Na–O": 2.29}, "neighbours": {"Na1": "6 O (2 at 2.37, 2 at 2.49 and 2 at 2.59 Å) [NaO₆ octahedron, angles 83 to 97°]", "Na2": "6 O (2 at 2.29, 2 at 2.32 and 2 at 2.59 Å) [NaO₆ octahedron, uneven bonds, angles 76 to 104°]", "Y": "6 O (2 at 2.23, 2 at 2.25 and 2 at 2.29 Å) [YO₆ octahedron, angles 76 to 104°]", "Mn": "6 O (2 at 1.95, 2 at 2.00 and 2 at 2.53 Å) [MnO₆ octahedron, uneven bonds, angles 85 to 95°]", "O1": "1 Mn at 2.00 Å, 2 Y at 2.25 and 2.29 Å and 3 Na (1 at 2.32, 1 at 2.49 and 1 at 2.59 Å)", "O2": "2 Mn at 1.95 and 2.53 Å, 1 Y at 2.23 Å and 3 Na (1 at 2.29, 1 at 2.37 and 1 at 2.59 Å)"}, "shortest_distances_of_other_pairs_Å": {"Na–Na": 3.18, "Na–Y": 3.18, "Na–Mn": 3.18, "Y–Mn": 3.18, "Mn–Mn": 3.29, "Y–Y": 3.36}, "lowest_mixture_of_other_formulas": [{"formula": "NaMnO2", "space_group": "Pmmn", "share_of_atoms": 0.5, "formation_energy_eV_per_atom": -2.05, "structure_is_from": "the Materials Project"}, {"formula": "NaYO2", "space_group": "C2/c", "share_of_atoms": 0.5, "formation_energy_eV_per_atom": -3.127, "structure_is_from": "the Materials Project"}], "energy_above_that_mixture_meV_per_atom": 70}, "notes_on_the_results": {"notes": ["Through its 6 O, Na1 shares edges with 6 Na, 4 Y and 2 Mn, and corners with 6 Mn. Through its 6 O, Na2 shares edges with 6 Na, 2 Y and 4 Mn, and corners with 6 Y. Through its 6 O, Y shares edges with 6 Na, 2 Y and 4 Mn, and corners with 6 Na. Through its 6 O, Mn shares edges with 6 Na, 4 Y and 2 Mn, and corners with 6 Na.", "Occupations of the d shells' natural orbitals, out of 1 for each spin, with U = 1.7 eV on Mn: Mn, majority 1.00 × 3, 0.98, 0.49 and minority 0.26, 0.11, 0.10, 0.08, 0.06.", "The electrons with a U may settle in several states, and this is the lowest that a search found in this cell."]}, "run_times": {"relaxation_and_ground_state": ["The learned potential PET-OMat, first guess at the structure, which DFT may not use (16 atoms): 8 s on 4 vCPUs (Intel Xeon).", "r²SCAN+U single point, 8 runs (spin-polarised): from 18 s (16 atoms, 48 k-points) to 37 s (32 atoms, 16 k-points, light settings) on 4 vCPUs (Intel Xeon), summing to 3.3 min.", "r²SCAN+U single point, 6 runs (spin-polarised): from 12 s (32 atoms, 24 k-points, light settings) to 20 s (32 atoms, 30 k-points, light settings) on 16 vCPUs, summing to 95 s.", "r²SCAN+U search for the lowest filling of the orbitals, 2 runs (spin-polarised, light settings): 38 s (16 atoms, 16 k-points) and 39 s (32 atoms, 8 k-points) on 4 vCPUs (Intel Xeon).", "r²SCAN+U relaxation, 2 runs (spin-polarised): 11 s (16 atoms, 48 k-points, 5 steps) and 62 s (32 atoms, 96 k-points, 4 steps) on 16 vCPUs (Intel Xeon).", "r²SCAN+U single point with band energies, 3 runs (32 atoms, 96 k-points, spin-polarised): from 47 s (bands at 10 k-points) to 69 s (bands at 68 k-points) on 16 vCPUs (Intel Xeon), summing to 2.8 min.", "Together these used 1.8 vCPU-hours."]}}